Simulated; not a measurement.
{"formula": "AgIn(SO4)2", "space_group": "C2/m", "property": "point defect", "of": {"defect": "Sn on In's site"}, "method": {"name": "DD-RSH-CAM supercell at one k-point, with the atoms held where r²SCAN left them after a search in PBEsol, and corrected for its size", "program": "VASP 6.6.1, with our DFT code for the band gap and the permittivities, and pydefect 0.10.1 for the correction", "known_error": "Seventeen donors' levels were 0.19 eV from measured ones on average, but the six deeper than 0.1 eV were 0.4 off and the worst 1.7."}, "notes": ["Charges from +1 to −1 were calculated, in a supercell of 96 atoms whose images lie 11.1 Å apart. There, at one mean-value k-point, away from Γ, VASP relaxed eleven defect structures with PBEsol, and then, with r²SCAN, the best at each charge that the defect held. A relaxation stops, often at its first step in the second functional, once it is predicted to gain under 4 meV more in the first or 8 meV in the second, and that gain is counted. One that runs out of steps may have up to 50 meV left. The size correction (after Kumagai and Oba) uses a static permittivity of 5.7 to 12.8 by axis.", "Only the nearest neighbours are listed, so longer bonds may be left out.", "In our tests on nine oxides of Zn, Cd or main-group metals, DD-RSH-CAM's gap was always wider than the measured one, by 0.7 eV on average. So this gap may be too wide, and levels may lie nearer one edge or both than is given.", "The remaining notes are on the crystal's structure and ground state.", "r²SCAN puts Cu's and Ag's filled d levels too high, so such a compound's gap is typically 0.8 to 1.5 eV too narrow, and can close."], "structure": {"cell": {"a": 8.226, "b": 5.336, "c": 7.407, "beta": 89.82}, "sites": [["Ag", "2a", 0, 0, 0], ["In", "2c", 0, 0, 0.5], ["S", "4i", 0.359, 0, 0.2761], ["O", "4i", 0.2519, 0, 0.4375], ["O", "4i", 0.2747, 0, 0.1057], ["O", "8j", 0.0336, 0.2733, 0.711]], "relaxed_in": "r²SCAN", "starting_structure": "a calculated one, made by putting other elements into a structure from the Materials Project or the Crystallography Open Database and relaxing it with the learned potential PET-OMat"}, "values": {"host_band_gap_eV": 7.08, "stable_charges": [1, -1], "transition_levels": [{"charges": "+1/-1", "above_valence_band_eV": 4.53, "below_conduction_band_eV": 2.55}]}, "ground_state": {"method": "r²SCAN", "program": "our DFT code", "energy_above_hull_meV_per_atom": 4, "magnetic_order": "none"}, "notes_on_the_results": {"notes": ["VASP then ran DD-RSH-CAM on three of the defect's structures and on the perfect cell, with the atoms held. Those are the states that were stable in r²SCAN or might become so, and the hybrid hasn't tested any other charge. The valence-band top is the perfect cell's highest level, moved by r²SCAN's step from its k-point to the true top, and the gap of 7.1 eV is DD-RSH-CAM's by our DFT code. DD-RSH-CAM's share of exact exchange falls from 100% at short range to 36% at long range, which is the inverse of the crystal's electronic permittivity, and is half way between at 0.3 Å.", "As the Fermi level rises through the gap, the defect's charge goes from +1 to −1. (+1/−1) lies 4.53 eV above the valence-band top and 2.55 eV below the conduction-band bottom. It takes more than one electron at once (negative U), and there the charge 0 lies 0.55 eV higher.", "Counting from the valence-band top, the study from r²SCAN's energies, in HSE06's gap of 4.3 eV, has (+1/−1) at 2.48 eV. That puts (+1/−1) 1.83 eV below HSE06's conduction-band bottom.", "At a charge of +1, it has 6 O at 2.06 Å, where In had 6 O at 2.12 to 2.16 Å. At a charge of −1, it has 6 O at 2.36 to 2.48 Å, where In had 6 O at 2.12 to 2.16 Å."]}, "run_times": {"this_property": ["Our DFT code, r²SCAN DFPT permittivity and Born charges with their ground state (12 atoms, 63 k-points, further k-points of its own for the field's response): 13 s on 16 vCPUs (AMD EPYC).", "Our DFT code, RPA@r²SCAN dielectric matrix at one q-point with its ground state (12 atoms, 4 k-points, 678 empty bands, 150 eV screening cutoff): 19 s on 16 vCPUs (Intel Xeon).", "Our DFT code, DD-RSH-CAM single point (12 atoms, 63 k-points): 63 s on 16 vCPUs (Intel Xeon).", "Our DFT code, DD-RSH-CAM's screened stand-in single point with band energies (12 atoms, 63 k-points, bands at 2 k-points): 64 s on 16 vCPUs (Intel Xeon).", "Our DFT code, r²SCAN single point (12 atoms, 63 k-points): 12 s on 4 vCPUs (Intel Xeon).", "Our DFT code, HSE06 single point with band energies (12 atoms, 63 k-points, bands at 2 k-points): 64 s on 16 vCPUs (Intel Xeon).", "Our DFT code, r²SCAN single point with band energies (12 atoms, 147 k-points, bands at 4 k-points): 20 s on 4 vCPUs (Intel Xeon).", "Our DFT code, r²SCAN DFPT Γ-point phonons, permittivity and Born charges with their ground state (12 atoms, 63 k-points, further k-points of its own for the field's response): 27 s on 16 vCPUs (AMD EPYC).", "pydefect, finite-size charge corrections, 12 runs: 2 to 4 s each on 4 vCPUs (AMD EPYC), summing to 35 s.", "Its runs, timed or not, include those on the perfect crystal, and the semilocal search for the defect's structures."]}}